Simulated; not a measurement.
{"formula": "GdNbO4", "space_group": "I4_1/a", "property": "phonon spectrum", "method": {"name": "harmonic phonons by finite displacements in r²SCAN", "program": "Our DFT code for the forces and phonopy 4.13 for the interpolation, with our own scripts for the force constants and sums", "known_error": "In our tests of r²SCAN, 11 of 136 crystals with a measured structure had an imaginary mode, and in 7 crystals whose lowest mode was at 20i to 73i cm⁻¹, VASP's lay within 9 cm⁻¹ of it."}, "notes": ["The LO–TO splitting is from Born charges and ε∞ found by perturbation theory in our DFT code with PBEsol, on the crystal as relaxed in PBEsol, so the longitudinal modes and the highest frequency are less sure than the rest.", "The optical frequencies at Γ are without the shift of the longitudinal modes.", "The zone's boundary is listed only where a wave doubles the cell.", "A negative frequency is an imaginary one.", "Wavevectors q are in the reciprocal axes of the conventional cell.", "The remaining notes are on the crystal's structure and ground state.", "In a wide-gap oxide of Ti, V, Nb, Ta, Mo or W, the gap in r²SCAN is typically 0 to 15% below the measured edge of absorption, by our tests.", "r²SCAN can choose the wrong magnetic order, or give one to a crystal that really has none."], "caution": "Some of these results are doubtful; see the notes after them.", "values": {"has_imaginary_modes": true, "most_imaginary_frequency_cm-1": -13, "most_imaginary_at": "q = (3/8, 1/8, 0)", "highest_frequency_cm-1": 819, "optical_frequencies_at_gamma_cm-1": [100, 122, 122, 133, 133, 143, 166, 182, 182, 186, 186, 203, 236, 271, 314, 335, 335, 339, 339, 339, 418, 418, 431, 448, 518, 640, 642, 642, 681, 681, 709, 798, 803], "highest_longitudinal_frequency_at_gamma_cm-1": 812, "frequencies_at_zone_boundary_cm-1": {"q = (1/2, 0, 1/2)": [34, 88, 95, 115, 122, 142, 144, 146, 160, 163, 181, 185, 186, 203, 213, 235, 282, 299, 311, 333, 367, 371, 383, 407, 427, 430, 445, 468, 631, 639, 658, 675, 722, 798, 809, 818], "q = (0, 0, 1)": [56, 56, 80, 80, 96, 96, 121, 121, 141, 141, 176, 176, 191, 191, 248, 248, 274, 274, 319, 319, 397, 397, 402, 402, 411, 411, 474, 474, 642, 642, 684, 684, 754, 754, 803, 803], "q = (1/2, 1/2, 0)": [91, 91, 100, 100, 117, 117, 141, 141, 177, 177, 197, 197, 203, 203, 217, 217, 313, 313, 329, 329, 359, 359, 398, 398, 414, 414, 451, 451, 649, 649, 662, 662, 747, 747, 810, 810]}, "dispersion_cm-1": {"(ζ, 0, 0)": {"ζ = 0": [0, 0, 0, 100, 122, 122, 133, 143, 154, 166, 182, 182, 186, 203, 231, 236, 271, 314, 335, 335, 339, 339, 378, 418, 418, 431, 448, 518, 640, 642, 681, 681, 709, 798, 803, 812], "ζ = 1/2*": [29, 77, 103, 118, 118, 134, 146, 150, 157, 158, 181, 186, 193, 202, 220, 235, 259, 306, 311, 348, 363, 377, 389, 405, 421, 425, 445, 467, 635, 638, 656, 680, 720, 795, 814, 815], "ζ = 1": [56, 56, 80, 80, 96, 96, 121, 121, 141, 141, 176, 176, 191, 191, 248, 248, 274, 274, 319, 319, 397, 397, 402, 402, 411, 411, 474, 474, 642, 642, 684, 684, 754, 754, 803, 803]}, "(ζ, ζ, 0)": {"ζ = 0": [0, 0, 0, 100, 122, 122, 133, 143, 154, 166, 182, 182, 186, 203, 231, 236, 271, 314, 335, 335, 339, 339, 378, 418, 418, 431, 448, 518, 640, 642, 681, 681, 709, 798, 803, 812], "ζ = 1/4*": [50, 56, 98, 114, 123, 130, 146, 153, 160, 165, 170, 179, 205, 206, 228, 248, 262, 307, 329, 330, 340, 355, 404, 405, 422, 422, 433, 486, 647, 649, 667, 689, 692, 797, 807, 812], "ζ = 1/2": [91, 91, 100, 100, 117, 117, 141, 141, 177, 177, 197, 197, 203, 203, 217, 217, 313, 313, 329, 329, 359, 359, 398, 398, 414, 414, 451, 451, 649, 649, 662, 662, 747, 747, 810, 810]}, "(0, 0, ζ)": {"ζ = 0": [0, 0, 0, 100, 122, 122, 133, 133, 143, 166, 182, 182, 186, 186, 236, 270, 271, 314, 335, 335, 339, 339, 339, 418, 418, 431, 485, 518, 642, 642, 681, 681, 709, 777, 798, 803], "ζ = 1/2*": [35, 35, 74, 100, 101, 101, 126, 134, 134, 161, 167, 167, 198, 198, 235, 266, 291, 291, 291, 334, 348, 379, 379, 415, 415, 424, 479, 499, 641, 641, 684, 684, 725, 773, 801, 801], "ζ = 1": [56, 56, 80, 80, 96, 96, 121, 121, 141, 141, 176, 176, 191, 191, 248, 248, 274, 274, 319, 319, 397, 397, 402, 402, 411, 411, 474, 474, 642, 642, 684, 684, 754, 754, 803, 803]}}, "density_of_states": {"bin_width_cm-1": 50, "percent_of_modes": [1, 6, 15, 15, 7, 4, 9, 7, 11, 3, 0, 0, 5, 6, 3, 3, 5], "percent_imaginary": 0.1}, "mean_frequency_cm-1": null, "zero_point_energy_meV_per_atom": null, "vibrational_entropy_J_per_K_mol_atoms": null, "isochoric_heat_capacity_J_per_K_mol_atoms": null}, "structure": {"origin_choice": 2, "cell": {"a": 5.25, "c": 11.139}, "sites": [["Gd", "4a", 0, 0.25, 0.125], ["Nb", "4b", 0, 0.25, 0.625], ["O", "16f", 0.1732, -0.0018, 0.2863]], "relaxed_in": "r²SCAN", "starting_structure": "a calculated one from the Open Quantum Materials Database"}, "ground_state": {"method": "r²SCAN", "program": "our DFT code", "energy_above_hull_meV_per_atom": 0, "magnetic_order": "antiferromagnetic"}, "notes_on_the_results": {"notes": ["The force constants are from frozen waves at 4 distinct wavevectors, on a superlattice that is at least 10 Å across. One more wave was calculated, where the interpolation was imaginary.", "There are imaginary modes at 1 of the 5 wavevectors that were calculated. The lowest calculated mode is 13i cm⁻¹ at q = (3/8, 1/8, 0). It has 36% of its kinetic energy on Gd, 35% on Nb and 29% on O. O moves furthest. So the crystal would probably distort at 0 K, unless zero-point motion prevents it. Heat can make such a structure stable, which harmonic phonons can't show. The interpolation between the waves goes down to 28i cm⁻¹, which may be its own error.", "At q = (3/8, 1/8, 0) it gave 27i, and a frozen wave 13i.", "The sums over the modes don't count as values, since they need every mode to be real. With every imaginary mode, which is 0.1% of all, taken as a real one of the same size, the sums over the zone give a mean frequency of 352 cm⁻¹, a zero-point energy of 65.5 meV per atom, and at 298 K an entropy of 21.2 and a heat capacity of 19.1 J/(K·mol of atoms). The lowest gap in the spectrum runs from 518 to 630 cm⁻¹.", "The forces are those of its calculated antiferromagnetic order at 0 K.", "The dispersion's lines are in the reciprocal axes of the conventional cell, and run from Γ up to the wave that doubles the primitive cell. A point with * is interpolated, which is least sure for the lowest branches, and can make a real mode imaginary. At ζ = 0 the longitudinal modes have their shift for that direction. Here the interpolation may well make the lowest modes too soft."]}, "run_times": {"this_property": ["Our DFT code, r²SCAN single point, 12 runs (12 atoms, spin-polarised): from 23 s (72 k-points) to 46 s (96 k-points) on 4 vCPUs (AMD EPYC), summing to 6.5 min.", "Our DFT code, r²SCAN single point, 41 runs (spin-polarised): from 20 s (24 atoms, 36 k-points) to 3.5 min (96 atoms, 12 k-points) on 16 vCPUs (AMD EPYC), summing to 37 min.", "Our DFT code, PBEsol single point, 2 runs (12 atoms, spin-polarised): 10 s (75 k-points) and 18 s (245 k-points) on 4 vCPUs (AMD EPYC).", "Our DFT code, PBEsol relaxation (12 atoms, 75 k-points, spin-polarised, 6 steps): 16 s on 4 vCPUs (AMD EPYC).", "Our DFT code, PBEsol single point with band energies (12 atoms, 245 k-points, bands at 82 k-points, spin-polarised): 14 s on 16 vCPUs (AMD EPYC).", "Our DFT code, PBEsol single point with band energies (12 atoms, 245 k-points, bands at 19 k-points, spin-polarised): 26 s on 4 vCPUs (AMD EPYC).", "Our DFT code, PBEsol DFPT permittivity and Born charges with their ground state (12 atoms, 75 k-points, spin-polarised): 55 s on 16 vCPUs (AMD EPYC).", "phonopy, phonon spectrum and thermal properties from given force constants (12 atoms): 6 s on 4 vCPUs (AMD EPYC).", "phonopy, phonon density of states from given force constants (12 atoms): 4 s on 4 vCPUs (AMD EPYC).", "phonopy, phonon dispersion from given force constants (12 atoms): 2 s on 4 vCPUs (AMD EPYC).", "Together these used 11 vCPU-hours."]}}